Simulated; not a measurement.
{"formula": "BaZr2F10", "space_group": "C2/c", "property": "point defect", "of": {"defect": "Gd on Ba's site"}, "method": {"name": "HSE06 supercell at one k-point, with the atoms held where r²SCAN left them after a search in PBEsol, and corrected for its size, with the 4f electrons of Gd held in the core, as many as Gd³⁺ has", "program": "VASP 6.6.1, with our DFT code for the band gap and the permittivities, and pydefect 0.10.1 for the correction", "known_error": "This sort of defect wasn't checked systematically, but donors' levels deeper than 0.1 eV were 0.3 eV from measured ones on average, and anion vacancies' 0.5 eV; any level at which the 4f shell of Gd gains or loses an electron is missing, and so is any charge that needs one."}, "notes": ["Charges from +1 to −3 were calculated, in a supercell of 78 atoms whose images lie 11.5 Å apart. There, at one mean-value k-point, away from Γ, VASP relaxed 19 defect structures with PBEsol, and then, with r²SCAN, the best at each charge that the defect held. A relaxation stops, often at its first step in the second functional, once it is predicted to gain under 4 meV more in the first or 8 meV in the second, and that gain is counted. One that runs out of steps may have up to 50 meV left. The size correction (after Kumagai and Oba) uses a static permittivity of 7.5 to 8.8 by axis.", "Only the nearest neighbours are listed, so longer bonds may be left out.", "The remaining notes are on the crystal's structure and ground state.", "The gap of a halide in r²SCAN is typically 25 to 35% too narrow, by our tests."], "caution": "Some of these results are doubtful; see the notes after them.", "values": {"host_band_gap_eV": 8.29, "stable_charges": [1, 0], "further_charges_may_be_stable": true, "transition_levels": [{"charges": "+1/0", "above_valence_band_eV": 7.53, "below_conduction_band_eV": 0.77}]}, "structure": {"cell": {"a": 6.074, "b": 15.644, "c": 8.779, "beta": 106.65}, "sites": [["Ba", "4e", 0, 0.0699, 0.25], ["Zr", "8f", 0.1874, 0.3447, 0.0972], ["F", "4e", 0, 0.2988, 0.25], ["F", "4e", 0, 0.7987, 0.25], ["F", "8f", 0.1121, 0.3602, 0.5636], ["F", "8f", 0.1487, 0.2068, 0.0701], ["F", "8f", 0.194, 0.0552, 1.0001], ["F", "8f", 0.2412, 0.4328, 0.2663]], "relaxed_in": "r²SCAN", "starting_structure": "a measured one from the Crystallography Open Database"}, "ground_state": {"method": "r²SCAN", "program": "our DFT code", "energy_above_hull_meV_per_atom": 14, "magnetic_order": "none"}, "notes_on_the_results": {"notes": ["VASP then ran HSE06 on two of the defect's structures and on the perfect cell, with the atoms held. Those are the states that were stable in r²SCAN or might become so, and the hybrid hasn't tested any other charge. The valence-band top is the perfect cell's highest level, moved by r²SCAN's step from its k-point to the true top, and the gap of 8.3 eV is HSE06's by our DFT code.", "As the Fermi level rises through the gap, the defect's charge goes from +1 to 0. (+1/0) lies 7.53 eV above the valence-band top and 0.77 eV below the conduction-band bottom. No negative state was found to be stable in the gap (but no starting structure put a second electron into the first one's distortion).", "Counting from the valence-band top, the study from r²SCAN's energies, in the same gap, has (+1/0) at 6.32 eV. That study's energy at a charge of 0 isn't plain r²SCAN's, whose self-interaction tends to spread a carrier. The trapped electron's energy is taken from its orbital, as calculated in the same structure without that carrier.", "At a charge of +1, it has 8 F at 2.30 to 2.60 Å, where Ba had 10 F at 2.69 to 2.95 Å (of which 2 F are now 3.51 Å away), and lies 0.5 Å off the site. At a charge of 0, with one unpaired electron and 92% of the atoms' spin on one Zr, it has 8 F at 2.24 to 2.56 Å, where Ba had 10 F at 2.69 to 2.95 Å (of which 2 F are now 3.45 Å away), and lies 0.4 Å off the site.", "With self-interaction taken out, the study in r²SCAN traps an electron 1.97 eV from the conduction-band bottom, at a charge of 0. Methods can differ by half an eV or more on such a carrier, even on one structure.", "The 4f electrons of Gd are held in the core, so any band edge, level or trapping that they would bring is left out. At a charge of −1 the extra electrons spread widely from each of the search's usual starting structures that settled in PBEsol, whose conduction band lies too low. A DX centre isn't ruled out.", "HSE06 often makes so wide a gap too narrow, by a few tenths of an eV or, in the widest, by over 2 eV, so levels may lie further from one edge or both than is given, and one just inside the true gap may be missed."]}, "run_times": {"this_property": ["Our DFT code, r²SCAN single point (26 atoms, 24 k-points): 19 s on 4 vCPUs (AMD EPYC).", "Our DFT code, HSE06 single point with band energies (26 atoms, 12 k-points, bands at 2 k-points): 95 s on 16 vCPUs (AMD EPYC).", "Our DFT code, r²SCAN single point with band energies (26 atoms, 60 k-points, bands at 4 k-points): 10 s on 16 vCPUs (AMD EPYC).", "Our DFT code, r²SCAN DFPT Γ-point phonons, permittivity and Born charges with their ground state (26 atoms, 24 k-points, further k-points of its own for the field's response): 78 s on 16 vCPUs (AMD EPYC).", "pydefect, finite-size charge corrections, 29 runs: 2 to 4 s each on 4 vCPUs, summing to 65 s.", "Its runs, timed or not, include those on the perfect crystal, and the semilocal search for the defect's structures."]}}